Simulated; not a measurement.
{"formula": "Zr2RuGa8", "space_group": "P4/mmm", "property": "plasma frequency and Fermi velocity", "method": {"name": "r²SCAN", "program": "The DFT code and BoltzTraP2 26.3.1", "known_error": "In our tests on 28 metals, its plasma frequencies missed the measured ones by 13% in the median and were mostly too high, most of all in the magnets Fe and FeSn, at 1.7 and 2.6 times the measured."}, "notes": ["BoltzTraP2 interpolated the bands from 276 irreducible k-points. The sums over the Fermi surface are at 300 K, without spin–orbit coupling. The plasma frequency is Drude's, unscreened. All electrons are taken to have one mean free path λ, which isn't calculated. Correlations that make electrons heavier are left out."], "values": {"plasma_frequency_eV": 5.27, "rms_fermi_velocity_1e5_m_per_s": 6.93, "resistivity_times_mean_free_path_1e-16_ohm_m2": 13.3, "lowest_plasma_frequency_eV": 4.42, "highest_plasma_frequency_eV": 5.65, "resistivity_times_mean_free_path_along_best_axis_1e-16_ohm_m2": 11.9, "resistivity_times_mean_free_path_along_worst_axis_1e-16_ohm_m2": 17.7}, "structure": {"cell": {"a": 4.149, "c": 10.822}, "sites": [["Zr", "2g", 0, 0, 0.3132], ["Ru", "1a", 0, 0, 0], ["Ga", "2e", 0, 0.5, 0.5], ["Ga", "2h", 0.5, 0.5, 0.3119], ["Ga", "4i", 0, 0.5, 0.1263]], "relaxed_in": "r²SCAN", "starting_structure": "a calculated one, made by putting other elements into a structure from the Materials Project or the Crystallography Open Database and relaxing it with the learned potential PET-OMat"}, "ground_state": {"method": "r²SCAN", "program": "dft", "energy_above_hull_meV_per_atom": 31, "magnetic_order": "none"}, "notes_on_the_results": {"notes": ["The plasma frequency is 5.65 eV in the ab plane and 4.42 along c, with a root mean square of 5.27. On their own k-mesh, these sums have 0.38 states per eV and atom at the Fermi level.", "The resistivity times λ is 11.9 × 10⁻¹⁶ Ω m² in the ab plane and 17.7 along c, with a harmonic mean of 13.3."]}, "run_times": {"this_property": ["r²SCAN single point with band energies (11 atoms, 256 k-points, bands at 50 k-points): 18 s on 4 vCPUs (AMD EPYC).", "r²SCAN single point with band energies, 4 runs (11 atoms, 256 k-points): from 11 s (bands at 126 k-points) to 17 s (bands at 320 k-points) on 16 vCPUs (AMD EPYC), summing to 55 s.", "BoltzTraP2, band interpolation and Boltzmann transport, 3 runs (11 atoms, 5 bands): from 7 s (50 irreducible k-points) to 7 s (276 irreducible k-points) on 4 vCPUs (AMD EPYC), summing to 21 s.", "Together these used 17 vCPU-minutes."]}}